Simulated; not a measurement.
{"formula": "K2PdF5", "space_group": "P4/mmm", "property": "relaxed structure and formation energy", "method": {"name": "r²SCAN", "program": "dft", "known_error": "On oxides and halides in our tests, it missed measured formation enthalpies by 0.07 eV per atom and volumes by 1% on average. Its competing phases and elements may have used any of our builds. Put on one zero, their energies agreed within 0.13 meV per atom in nine of ten, but about one magnetic run in fifty ended in another state."}, "notes": ["A learned potential took the relaxation's first steps, and DFT finished it. No distortion of lower symmetry was looked for, except any that an order of spins or orbitals brings, so the crystal may be unstable against one.", "The hull is built from a list of measured and predicted phases of these elements, in the same method. Most of those were relaxed by a learned potential and then loosely by DFT, which in a few left the potential's cell as it was.", "In our tests the cohesive energies of 22 transition metals missed by 0.4 eV per atom on average, and a compound carries its elements' errors in proportion.", "A label such as F1 counts that element's sites, in the structure's order.", "The formation energy is relative to bcc K, fcc Pd (ferromagnetic in r²SCAN, unlike the real metal; the moments lower that metal by about 10 meV per Pd atom) and F₂ molecules.", "Our list of phases has no other structure of this formula, so none was compared.", "Its gap is called direct or indirect in the zone of the magnetic cell, which is twice as large as the crystal's primitive cell and folds its bands.", "r²SCAN can choose the wrong magnetic order, or give one to a crystal that really has none."], "caution": "Some of these results are doubtful; see the notes after them.", "values": {"formation_energy_eV_per_atom": -2.331, "energy_above_hull_meV_per_atom": 27, "cohesive_energy_eV_per_atom": 3.61, "band_gap_eV": 1.1, "gap_is_direct": false, "least_direct_gap_eV": 1.12, "density_g_per_cm3": 3.29, "volume_Å3_per_atom": 17.66, "magnetic_order": "antiferromagnetic", "kind_of_order_is_decided_in_this_method": true, "net_moment_μB_per_formula_unit": 0.0, "dimensions_of_bonding": 3, "is_polar": false, "nearest_neighbours_Å": {"Pd–F": 1.96, "K–F": 2.91}, "neighbours": {"K": "10 F (2 at 2.91 and 8 at 2.93 Å)", "Pd": "6 F (4 at 1.96 and 2 at 2.09 Å) [PdF₆ octahedron]", "F1": "2 Pd at 2.09 Å (180° apart) and 4 K at 2.91 Å", "F2": "1 Pd at 1.96 Å and 4 K at 2.93 Å"}, "shortest_distances_of_other_pairs_Å": {"K–Pd": 3.58}, "lowest_mixture_of_other_formulas": [{"formula": "K2PdF6", "space_group": "P-3m1", "share_of_atoms": 0.562, "formation_energy_eV_per_atom": -2.335, "structure_is_from": "the Materials Project"}, {"formula": "K2PdF4", "space_group": "C2/m", "share_of_atoms": 0.438, "formation_energy_eV_per_atom": -2.387, "structure_is_from": "the Materials Project"}], "energy_above_that_mixture_meV_per_atom": 27}, "structure": {"cell": {"a": 5.817, "c": 4.176}, "sites": [["K", "2e", 0, 0.5, 0.5], ["Pd", "1a", 0, 0, 0], ["F", "1b", 0, 0, 0.5], ["F", "4j", 0.2379, 0.2379, 0]], "relaxed_in": "r²SCAN", "before_relaxation": {"source": "a calculated one from the Alexandria database", "space_group": "P4/mmm", "cell": {"a": 5.952, "c": 4.229}, "sites": [["K", "2e", 0, 0.5, 0.5], ["Pd", "1a", 0, 0, 0], ["F", "1b", 0, 0, 0.5], ["F", "4j", 0.2364, 0.2364, 0]]}}, "notes_on_the_results": {"notes": ["Through its 6 F, Pd shares corners with 2 Pd (Pd–F–Pd 180°). That count leaves out K.", "The relaxed crystal is itself among the listed phases, one from Alexandria.", "Without a U, the gap in r²SCAN of a compound with moments on an open d shell can be several times too narrow."]}, "run_times": {"relaxation_and_ground_state": ["The learned potential PET-MAD, first guess at the structure, which DFT may not use (8 atoms): 13 s on 4 vCPUs (AMD EPYC).", "r²SCAN single point, 14 runs: from 7 s (8 atoms, 180 k-points, light settings) to 28 s (8 atoms, 576 k-points, spin-polarised) on 4 vCPUs (Intel Xeon), summing to 3.2 min.", "r²SCAN single point (16 atoms, 160 k-points, spin-polarised): 12 s on 16 vCPUs (Intel Xeon).", "r²SCAN relaxation, 3 runs (spin-polarised): from 9 s (8 atoms, 300 k-points, 6 steps) to 12 s (16 atoms, 160 k-points, 5 steps) on 16 vCPUs, summing to 31 s.", "r²SCAN single point with band energies, 2 runs (16 atoms, 160 k-points, spin-polarised): 16 s (bands at 57 k-points) and 19 s (bands at 71 k-points) on 16 vCPUs.", "Together these used 35 vCPU-minutes."]}}